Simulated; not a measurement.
{"formula": "YAl3(BO3)4", "space_group": "R32", "property": "spin–orbit splittings at the band edges", "method": {"name": "r²SCAN with spin–orbit coupling", "program": "dft", "known_error": "In our tests on 11 semiconductors with no atom heavier than tellurium, r²SCAN's split-off energies were typically 5% under the measured ones (in Carrier and Wei, arXiv:cond-mat/0403409), while its gaps are usually too narrow, and its spin splittings have had only one test against measurement (Sakano et al., arXiv:1205.3005)."}, "notes": ["The bands, and so the gap, were made self-consistent with spin–orbit coupling, with no atom moved.", "Coordinates of k are in the reciprocal axes of the conventional cell.", "The remaining notes are on the crystal's structure and ground state.", "The gap in r²SCAN is typically 20 to 30% too narrow, by our tests."], "values": {"r²SCAN_gap_without_the_coupling_eV": 6.1, "r²SCAN_gap_with_the_coupling_eV": 6.09, "valence_top_at": "zone-boundary point k = (0, 1, 0.5)", "conduction_bottom_at": "near k = (0, 0, 0.56)", "valence_spin_splitting_meV": 0, "valence_spin_splitting_coefficient_α_eV_Å": "under 0.05", "conduction_spin_splitting_meV": 0}, "measured": ["Measured: optical gap 7.5 eV (ultraviolet transmission cutoff).", "Measured: optical gap 7.29 eV (vacuum-ultraviolet transmission cutoff)."], "structure": {"cell": {"a": 9.286, "c": 7.224}, "sites": [["Y", "3a", 0, 0, 0], ["Al", "9d", 0.4441, 0, 0], ["B", "3b", 0, 0, 0.5], ["B", "9e", 0.557, 0, 0.5], ["O", "9e", 0.1488, 0, 0.5], ["O", "9e", 0.4087, 0, 0.5], ["O", "18f", 0.0332, 0.816, 0.1881]], "relaxed_in": "r²SCAN", "starting_structure": "a calculated one from the Materials Project"}, "ground_state": {"method": "r²SCAN", "program": "dft", "energy_above_hull_meV_per_atom": 0, "magnetic_order": "none"}, "notes_on_the_results": {"notes": ["Without the coupling, neither edge is a threefold level that lies clear of the other bands, so no split-off energy is given.", "Spins at the valence edge: the band's two branches lie within 1 meV of each other. Near the zone-boundary point k = (0, 1, 0.5) they have no splitting that is linear in k, or one with a coefficient under 0.05 eV Å.", "Spins at the conduction edge: the band's two branches lie within 1 meV of each other. The edge is a valley away from the k-points at which time reversal makes them meet, so it has no Rashba coefficient."]}, "run_times": {"this_property": ["r²SCAN+SOC single point with band energies (20 atoms, 4×4×4 k-mesh, with a search for the band edges): 63 s on 16 vCPUs (AMD EPYC)."]}}